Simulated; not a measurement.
{"formula": "Sr2Sb2O2Se3", "space_group": "C2/m", "property": "dielectric response", "method": {"name": "r²SCAN perturbation theory, at 0 K", "program": "dft", "known_error": "In our tests against measurements, in r²SCAN, electronic permittivities of main-group and closed-shell compounds were typically 4% too high (65 crystals)."}, "notes": ["In our tests on crystals that have gaps under 1.5 eV and no Pb or Bi, the electronic permittivity was up to 40% off.", "The indices and the reflectance, at normal incidence, hold well below the gap and above the vibrations, and the polarisability is by Clausius and Mossotti's relation. A single permittivity is a mean over directions, and the single index and the reflectance follow from the mean electronic permittivity. The principal indices are listed lowest first, and the birefringence is their spread.", "Tensors have x along a and y in the plane of a and b, and a Born tensor is that of the atom at its site's listed position, with a row for each direction of the field. An element's sites are numbered in the structure's order.", "The listed frequencies are harmonic, at Γ and transverse, with each degenerate set given once, and a negative one is imaginary. Stability away from Γ wasn't calculated.", "The values leave out spin–orbit coupling.", "The remaining notes are on the crystal's structure and ground state.", "A measured crystal that otherwise matches it is reported with a distortion to a lower symmetry, which the calculated one lacks."], "caution": "Some of these results are doubtful; see the notes after them.", "values": {"static_permittivity": null, "electronic_permittivity": 9.79, "ionic_permittivity": null, "refractive_index": 3.13, "principal_refractive_indices": [2.129, 3.376, 3.666], "birefringence": 1.537, "reflectance_below_the_gap": 0.266, "electronic_polarisability_Å3_per_formula_unit": 38.4, "static_permittivity_tensor": null, "electronic_permittivity_tensor": [[8.5, 0, 3.39], [0, 13.4, 0], [3.39, 0, 7.43]], "born_charges_e": [{"site": "Sr", "mean": 2.93, "tensor": [[2.67, 0, 0.69], [0, 2.77, 0], [-0.04, 0, 3.35]]}, {"site": "Sb", "mean": 4.79, "tensor": [[3.72, 0, 1.13], [0, 7.58, 0], [1.22, 0, 3.07]]}, {"site": "O", "mean": -2.43, "tensor": [[-2.12, 0, 0.3], [0, -2.33, 0], [0.74, 0, -2.85]]}, {"site": "Se1", "mean": -3.59, "tensor": [[-3.2, 0, -1.34], [0, -5.07, 0], [-1.9, 0, -2.51]]}, {"site": "Se2", "mean": -3.49, "tensor": [[-2.67, 0, -1.46], [0, -5.49, 0], [-0.97, 0, -2.32]]}], "infrared_active_frequencies_cm-1": [-20, 59, 91, 107, 120, 126, 134, 153, 172, 314, 317, 581], "permittivity_that_each_adds": null, "other_optical_frequencies_cm-1": [61, 81, 82, 95, 109, 111, 128, 160, 184, 311, 333, 622], "highest_polar_longitudinal_frequency_cm-1": 634}, "structure": {"cell": {"a": 13.393, "b": 4.036, "c": 9.559, "beta": 123.41}, "sites": [["Sr", "4i", 0.1022, 0, 0.3938], ["Sb", "4i", 0.3082, 0, 0.8553], ["O", "4i", 0.3137, 0, 0.6547], ["Se", "2a", 0, 0, 0], ["Se", "4i", 0.3686, 0, 0.2966]], "relaxed_in": "r²SCAN", "starting_structure": "a measured one from the Crystallography Open Database"}, "ground_state": {"method": "r²SCAN", "program": "dft", "energy_above_hull_meV_per_atom": 0, "magnetic_order": "none"}, "notes_on_the_results": {"notes": ["The least direct gap is only 1.02 eV in r²SCAN, whose gaps are usually too narrow, so the electronic permittivity and the figures that grow with it may be too large. In our tests r²SCAN's ε∞ was 7% above measurement in GaAs, but 29% in Cu₂O, whose band edge has d states.", "The static permittivity is too unsure to count as a result. A vibration at Γ is imaginary, at 20i cm⁻¹, so in r²SCAN the crystal would distort, unless zero-point motion or heat holds it. The ions' response holds only at a minimum. Moving the atoms along the vibration at 20i cm⁻¹ would lower the space group to C2. From the electrons and the real vibrations alone, the static permittivity would be 16.9 along b, and from 8.88 to 46.3 in the plane of a and c, with a mean of 24.0. That leaves out a polar vibration that came out imaginary or at zero, so a real crystal's value may be far higher for a field along that vibration's dipole.", "The lowest optical vibration's kinetic energy is 50% Se and 50% Sb, and the highest one's 91% O.", "By site, the lowest vibration's kinetic energy is 50% Sb, 35% Se2 and 15% Se1.", "The structure's symmetry forbids piezoelectricity.", "The remaining notes are on the crystal's structure and ground state.", "The crystal's relaxation began in space group P2_1/c with 18 atoms in the primitive cell, and ended within 0.03 Å of the higher symmetry of space group C2/m.", "Without spin–orbit coupling, a narrow gap in r²SCAN of a compound of Sb, Te, Hg or Tl can be too wide as well as too narrow."]}, "run_times": {"this_property": ["r²SCAN DFPT Γ-point phonons, permittivity and Born charges with their ground state (9 atoms, 108 k-points, 375-point k-mesh for the density and further k-points of its own for the field's response): 1.9 min on 16 vCPUs (AMD EPYC).", "r²SCAN DFPT Γ-point phonons with their ground state (9 atoms, 432 k-points): 68 s on 16 vCPUs (AMD EPYC).", "Together these used 48 vCPU-minutes."]}}